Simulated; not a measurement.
{"formula": "C8H6Br2Cu2N4", "space_group": "P2_1/c", "property": "orbital make-up of the electronic states", "method": {"name": "r²SCAN+rVV10, with Löwdin's projections of the states", "program": "our DFT code", "known_error": "In our tests on 61 crystals, our DFT code and VASP agreed within 0.05 eV on a centre and 1 point on a share nine times in ten, but another choice of orbitals often changes a share by 10 to 60% of itself, and typically moves a centre by 0.1 eV, or by 0.3 for an early metal's d and 0.7 for a metal's p."}, "notes": ["Our DFT code projects the states on free atoms' orbitals, made orthogonal by Löwdin's method, and our own script averages over energy, so counts and shares are approximate.", "A shell's centre is the mean energy of the middle 80% of its filled states, over all its element's atoms, and its marks are the means around their 10% and 90% points. Its count includes its share of the bonds, so a formally empty shell has one too.", "What a shell has below the lowest energy that is counted, as in the 2s bands of N, O and F, is left out, so its count can be short.", "Energies are from the valence-band top, and states are counted down to −12 eV. A shell may have gaps between its marks, so its centre is a mean and needn't be a level. Weight in a distant band can pull a mark far out, and the centre too.", "The shares of the highest filled and the lowest empty state are means over any states that are degenerate with them. Those within 0.3 eV can differ, since a flatter band nearby can outweigh that state.", "The rest of the states lies in shells that aren't named, such as most elements' outer s, or in no orbital, as between the atoms. Most metals' empty p shells aren't projected on, so their neighbours' counts and shares take in part of that weight.", "These states are calculated without spin–orbit coupling, which would split Br 4p.", "The remaining notes are on the crystal's structure and ground state.", "r²SCAN binds monovalent Cu in halides too weakly against divalent Cu and the metal, by 0.3 to 0.5 eV for each Cu atom in our tests against measurement. So it makes the real CuCl, CuBr and CuI unstable, and halides with less Cu too stable.", "r²SCAN+rVV10 puts Cu's and Ag's filled d levels too high, so such a compound's gap is typically 0.6 to 1.1 eV too narrow, and can close."], "values": {"filled_shells": {"Cu 3d": {"electrons_per_atom": 9.6, "centre_eV": -1.07, "lower_mark_eV": -3.3, "upper_mark_eV": -0.2}, "C 2p": {"electrons_per_atom": 2.4, "centre_eV": -6.29, "lower_mark_eV": -9.6, "upper_mark_eV": -3.1}, "N 2p": {"electrons_per_atom": 3.0, "centre_eV": -5.88, "lower_mark_eV": -9.1, "upper_mark_eV": -2.5}, "H 1s": {"electrons_per_atom": 0.6, "centre_eV": -7.24, "lower_mark_eV": -9.5, "upper_mark_eV": -4.7}, "Br 4p": {"electrons_per_atom": 5.7, "centre_eV": -2.49, "lower_mark_eV": -3.6, "upper_mark_eV": -0.3}}, "shares_within_0.3_eV_of_the_valence_band_top_percent": {"Cu 3d": 65, "Br 4p": 22, "N 2p": 6, "C 2p": 3, "the rest": 4}, "shares_within_0.3_eV_of_the_conduction_band_bottom_percent": {"C 2p": 46, "N 2p": 36, "Cu 3d": 13, "Br 4p": 2, "the rest": 3}, "shares_of_the_highest_filled_state_percent": {"Cu 3d": 65, "Br 4p": 21, "N 2p": 7, "C 2p": 3, "the rest": 4}, "shares_of_the_lowest_empty_state_percent": {"C 2p": 47, "N 2p": 36, "Cu 3d": 12, "Br 4p": 1, "the rest": 3}}, "structure": {"cell": {"a": 6.369, "b": 13.754, "c": 6.691, "beta": 113.04}, "sites": [["Cu", "4e", 0.0106, 0.2357, 0.2295], ["C", "4e", 0.1948, 0.5526, 0.2394], ["C", "4e", 0.3154, 0.6118, 0.922], ["C", "4e", 0.3384, 0.0069, 0.6847], ["C", "4e", 0.4145, 0.5255, 0.0272], ["N", "4e", 0.1183, 0.6383, 0.1438], ["N", "4e", 0.1693, 0.6647, 0.9741], ["H", "4e", 0.1377, 0.5327, 0.3668], ["H", "4e", 0.3523, 0.6419, 0.7896], ["H", "4e", 0.3893, 0.0754, 0.7696], ["Br", "4e", 0.2561, 0.172, 0.0566]], "relaxed_in": "r²SCAN+rVV10", "starting_structure": "a measured one from the Crystallography Open Database"}, "ground_state": {"method": "r²SCAN+rVV10", "program": "our DFT code", "energy_above_hull_meV_per_atom": 294, "magnetic_order": "none"}, "run_times": {"this_property": ["Our DFT code, r²SCAN+rVV10 single point with density of states (44 atoms, 75 k-points, 360-point k-mesh for the density of states): 94 s on 16 vCPUs (AMD EPYC)."]}}